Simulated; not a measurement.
{"formula": "Sr2YCoO6", "space_group": "I4/mmm", "property": "magnetocrystalline anisotropy and orbital moments", "method": {"name": "r²SCAN with spin–orbit coupling, in the projected form, by second variation", "program": "dft", "known_error": "Our tests hardly cover such a crystal, and so don't give its error. r²SCAN has no unique form for spins that can tilt. On 60 random magnets with small cells, in the DFT code but with older PAW data and coarser k-meshes, the spin–orbit part in its multicollinear form, which we trust less, differed from the projected form's by a median of 21%, and had the other sign for 6. In the projected form, second variation came within 10% of self-consistent runs for 56 of the 58 of those that had both."}, "notes": ["In the calculated order, spins are opposed in all of the Co–Co pairs at 5.66 Å and in none at 5.72 Å. The real crystal's pattern can be another.", "None of the insulators with first-row d³ or high-spin d⁵ ions that we set against measurement had a measured anisotropy over 0.3 meV per magnetic atom. Where the calculated one was larger, PBE and r²SCAN have differed by as much as a factor of two or three.", "The anisotropy is for 0 K, and includes the dipolar energy. We haven't tested the orbital moments against measurements.", "An element's sites are numbered as they come in the structure.", "The remaining notes are on the crystal's structure and ground state.", "In our tests on oxides, the gap in r²SCAN with a U missed measured ones by 0.5 eV on average, and was about as often too wide as too narrow.", "r²SCAN+U can choose the wrong magnetic order, or give one to a crystal that really has none."], "caution": "Some of these results are doubtful; see the notes after them.", "values": {"anisotropy_constant_MJ_per_m3": -1.4, "anisotropy_energy_meV_per_magnetic_atom": -1.1, "easy_plane_at_right_angles_to": "c", "direction_is_clear_of_the_known_error": null, "orbital_moments_μB": {"spins along c": {"Co": 0.021, "O1": -0.002, "O2": 0.0}, "spins along a": {"Co": 0.051, "O1": 0.005, "O2": -0.003}}}, "structure": {"cell": {"a": 5.716, "c": 7.912}, "sites": [["Sr", "4d", 0, 0.5, 0.25], ["Y", "2a", 0, 0, 0], ["Co", "2b", 0, 0, 0.5], ["O", "4e", 0, 0, 0.2754], ["O", "8h", 0.2677, 0.2677, 0]], "relaxed_in": "r²SCAN+U (U = 2.3 eV on Co)", "starting_structure": "a calculated one from the Materials Project"}, "ground_state": {"method": "r²SCAN+U", "program": "dft", "energy_above_hull_meV_per_atom": 106, "magnetic_order": "antiferromagnetic"}, "notes_on_the_results": {"notes": ["These values may be far off, even in sign, since it is an insulator whose Co has 3 of one spin's d orbitals, and 1 of the other's, over 80% full.", "Spin–orbit coupling is added to the collinear state by second variation. In r²SCAN the spin moments within atomic spheres are Co ±1.44, O1 ±0.16, O2 ±0.04 μB. This calculation leaves out the U, so its moments and gap differ from the ground state's. Without spin–orbit coupling, and on a rough k-mesh, the gap is about 0.3 eV.", "The spins come out lying in the plane at right angles to c. Along c they cost 1.13 meV per magnetic atom more, so K = −1.40 MJ/m³.", "In meV per magnetic atom, the energy along a less that along c is made of −1.15 from spin–orbit coupling in second variation and +0.02 from the dipolar fields between the atoms (without a sample's shape). Half the change in each element's spin–orbit energy is Sr +0.05, Y −0.01, Co −1.14, O −0.08. That splits what two elements cause together equally between them, and would add up to the first part if second order were exact.", "Orbital moments are means over a site's atoms, projected on orthogonalised (Löwdin) atomic orbitals, in second variation, and positive where parallel to the atom's spin.", "The dipolar part is summed over the spin density of the run without spin–orbit coupling. It leaves out each atom's field on itself, taking an atom to be all the points that lie nearest to it. With touching spheres as the atoms, it would be +0.01 meV per magnetic atom, in place of +0.02.", "In its projected form, r²SCAN sees the spin density only along the direction that is being tested, so a tilt of the spins away from that direction has no exchange field.", "The finest k-mesh has 512 points, with a smearing of 0.05 eV. The directions are compared by their free energies at that smearing. The PAW data and the cutoff, of 594 eV, are the defaults of the DFT code."]}, "run_times": {"this_property": ["r²SCAN single point (20 atoms, 64 k-points, spin-polarised): 20 s on 4 vCPUs (Intel Xeon).", "NumPy and SciPy, dipolar sum over the spin density: 11 s on 4 vCPUs (Intel Xeon).", "r²SCAN single point with force-theorem magnetic anisotropy, continued from the converged state, 2 runs (20 atoms, 64 k-points, spin-polarised): 67 s and 2.8 min (512-point k-mesh for the non-self-consistent bands) on 4 vCPUs (Intel Xeon).", "Together these used 18 vCPU-minutes."]}}